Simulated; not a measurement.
{"series": "Al(N(CH3)2)3* → Al(N(CH3)2)2* + N(CH3)2* on RhAl(110)", "what_changes": "the layer that covers the face", "about": "These values are gathered from the members' own records, and the series may have further members that aren't given here. A pair of members is compared in the methods that have both. The methods disagree on it if two put it in opposite orders, each by more than any stated margin, and it's otherwise too close to tell if one is within that margin. Signs are counted likewise. A percentage is null where the mean size is within the margin. Agreement between methods doesn't show that they're right.", "quantities": [{"quantity": "the top above the free molecule, in eV", "methods_and_checks": ["Plane-wave PAW DFT. rev-vdW-DF2 made the structures and vibrations, from starts that learned potentials proposed, and r²SCAN+rVV10, optB88-vdW and RPBE are single points on those structures. optB88-vdW is close kin to rev-vdW-DF2, so their agreement shows little. RPBE has no dispersion, so it binds large fragments too weakly, to the slab and to each other. A star marks what is adsorbed. Energies are electronic, with no zero-point energy unless they say so. PET-MAD ran with D3 dispersion. A covered cell keeps its whole layer, and no barrier to getting through that is counted. Against 15 barriers of small molecules on Ru, Rh, Ir and NiAl, derived from measurements (three are those of functionals that match molecular beams, one of them RPBE), the mean absolute error was 0.41 eV (46% of the mean size) in rev-vdW-DF2, 0.50 (55%) in r²SCAN+rVV10, 0.35 (39%) in optB88-vdW and 0.16 (18%) in RPBE. On average rev-vdW-DF2 put the 7 from the gas 0.56 eV (77%) too low, the 5 splittings on the surface 0.29 eV (31%) too low and the 3 recombinations 0.28 eV (22%) too high. In rev-vdW-DF2, 29 differences between them of over 0.2 eV (0.87 on average) were 58% off, and 86% had the right sign. So rev-vdW-DF2 missed our pass mark (0.2 eV and 25%, with differences under 50% off and 85% right in sign). RPBE met it. Trends between faces are barely tested. No measured case had a halogen, a precursor or a large ligand, or was on Mo or a silicide. That check is of clean faces. Among spectators only two values were checked, water's binding among O on Ru and CO's barrier to burning among O on Rh (with 0.44 of a layer, against the measured 0.5), and the mean absolute error was 0.18 eV (20% of the mean size) in rev-vdW-DF2, 0.33 (37%) in r²SCAN+rVV10, 0.18 (21%) in optB88-vdW and 0.27 (30%) in RPBE. These are too few for a pass."], "members": [{"member": "none", "rev-vdW-DF2": -2.1, "r²SCAN+rVV10": -2.29, "optB88-vdW": -2.24, "RPBE": -0.38}, {"member": "F*, 22 in the cell, or 12.4 a nm²", "note": "Its own record lists doubts. ", "r²SCAN+rVV10": -2.58, "optB88-vdW": -3.0, "RPBE": -0.16}]}]}